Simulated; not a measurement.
{"material": "amorphous Ta₇₃Ge₂₀Ga₇ oxide", "family": "optical oxide films and glasses", "design": {"base": "Ta", "second": "Ge", "second_percent": 20, "third": "Ga", "third_percent": 7, "fourth": null, "fourth_percent": 0}, "nominal_atomic_percent": {"Ga": 2.1, "Ge": 6.01, "O": 69.97, "Ta": 21.92}, "method": "One cell of this glass, which learned potentials quenched from the melt and DFT then relaxed. One cell's values scatter about the glass's. Springs kept the hot anions from pairing. So fast a quench leaves more disorder than a real glass has, and the composition may really crystallise or unmix. VASP then calculated the cells in r²SCAN+rVV10 at one k-point, without spin. A cell counts as relaxed if no force is over 0.15 eV/Å. A learned potential proposes how the ions follow a strain or a field, and directions in which it slides are pinned. That can leave one cell's modulus a fifth too high. The moduli are Voigt's averages, an upper bound. Neighbours are counted within 1.32 times the cation's usual distance to its three nearest anions, and their means are over the cations. The mean bond length averages each kind of bond's median. The formation energy is from the elements' crystals and molecules, whose runs had their own cutoff and k-meshes, with no correction. The electrons' responses are plain r²SCAN's. The spectrum is of independent electrons on a finer mesh, with the empty bands raised by HSE06's shift. Tauc's line is fitted where α is 30,000 to 200,000 per cm, and no gap is given where it ends well below the cells' lowest transitions. The index is at 633 nm, from ε∞ in a finite field, with that spectrum's dispersion.", "check_against_measurements": {"summary": "Against measurements on dense films and bulk glasses of oxides and oxynitrides, this method's mean error, and its root-mean-square error in a change, were: density 1% low and 5% (45 cases); Young's modulus 18% low and 21% (29 cases); index 1% high and 3% (34 cases); dielectric constant κ 3% low and 37% (76 cases); Tauc gap 13% low and 23% (31 cases, and 1 with no value). Over amorphous materials of all sorts, they were 1% high and 2% for 50 bond lengths, and 1% high and 13% for 53 coordination numbers. No formation energy or thermal conductivity was compared.", "properties": {"density": {"bar": "met", "least_change_taken_as_resolved": "12%"}, "Young's modulus": {"bar": "missed, with an error in a change of 21% (23% among films), against a bar of 11% and 64% for predicting no change", "least_change_taken_as_resolved": "26%"}, "refractive index": {"bar": "missed, with an error in a change of 4.1% among films, against a bar of 3.5% and 19% for predicting no change", "least_change_taken_as_resolved": "7%"}, "dielectric constant κ": {"bar": "missed, with an error in a change of 37% (45% among films), against a bar of 15% and 90% for predicting no change", "least_change_taken_as_resolved": "57%"}, "Tauc gap": {"bar": "missed, with an error in a change of 23%, against a bar of 9% and 39% for predicting no change", "least_change_taken_as_resolved": "26%"}, "mean bond length": {"bar": "missed, with an error in a change of 2.7% among films, against a bar of 2% and 22% for predicting no change", "least_change_taken_as_resolved": "4%"}, "mean coordination number": {"bar": "missed, with an error in a change of 13% (15% among films), against a bar of 10% and 69% for predicting no change", "least_change_taken_as_resolved": "17%"}}}, "atoms_in_the_cell": {"Ga": 2, "Ge": 6, "O": 70, "Ta": 22}, "density_g_per_cm3": 6.674, "youngs_modulus_gpa": 71.783, "mean_coordination": 5.1, "mean_bond_length_angstrom": 1.909, "formation_energy_ev_per_atom": -2.724, "bulk_modulus_gpa": 57.219, "shear_modulus_gpa": 27.803, "failures": [], "structure_from_the_learned_potential": {"cubic_cell_side_angstrom": 11.277, "positions_angstrom": {"Ga": [[9.398, 7.395, 6.01], [6.843, 6.084, 6.343]], "Ge": [[2.677, 2.982, 4.888], [5.178, 2.516, 1.741], [9.224, 3.062, 0.994], [0.974, 7.622, 4.804], [9.216, 1.532, 9.732], [1.744, 0.32, 6.554]], "O": [[3.357, 0.517, 10.833], [9.218, 4.389, 4.128], [3.131, 2.744, 9.363], [10.843, 3.286, 5.954], [6.583, 2.211, 2.852], [10.875, 1.293, 10.194], [10.92, 8.529, 5.52], [2.963, 10.367, 6.375], [1.472, 2.662, 0.237], [10.316, 4.111, 0.035], [8.803, 7.034, 2.311], [6.552, 10.237, 7.371], [3.456, 6.102, 3.811], [7.287, 2.155, 5.873], [5.972, 6.004, 0.884], [5.339, 0.712, 5.257], [5.106, 6.608, 6.038], [4.392, 4.038, 2.012], [9.483, 0.001, 6.924], [5.492, 7.72, 2.834], [7.245, 6.159, 9.615], [1.457, 0.359, 1.736], [3.896, 6.643, 9.344], [4.15, 3.869, 5.115], [10.178, 5.735, 8.934], [6.116, 4.559, 7.159], [8.131, 9.595, 0.841], [5.496, 2.26, 0.07], [0.284, 3.883, 2.796], [9.736, 7.17, 10.929], [8.324, 2.125, 11.116], [10.269, 1.906, 1.808], [8.512, 0.036, 9.277], [0.67, 6.401, 0.966], [5.914, 11.15, 10.133], [11.237, 8.819, 1.21], [8.626, 9.227, 5.932], [9.777, 8.649, 8.239], [3.03, 4.878, 7.406], [9.697, 9.625, 3.367], [7.7, 8.882, 9.57], [1.701, 4.465, 5.1], [8.866, 0.615, 4.388], [4.812, 4.526, 10.137], [3.527, 10.11, 3.075], [8.07, 7.043, 7.373], [5.294, 10.123, 1.289], [0.422, 11.178, 5.458], [2.547, 9.288, 0.624], [6.247, 5.249, 3.501], [8.032, 6.578, 4.922], [1.474, 5.356, 9.966], [10.622, 5.829, 6.299], [1.361, 0.605, 8.258], [4.395, 0.51, 8.088], [8.226, 4.249, 1.725], [5.46, 8.218, 10.65], [5.097, 9.277, 5.258], [9.046, 2.77, 8.457], [8.539, 4.517, 6.936], [0.462, 3.335, 8.593], [4.13, 1.209, 2.151], [2.114, 2.235, 3.432], [3.289, 6.751, 1.295], [0.046, 6.409, 3.905], [1.679, 8.35, 3.367], [2.459, 1.864, 6.185], [2.176, 7.09, 5.917], [6.734, 10.638, 3.493], [6.241, 2.293, 8.772]], "Ta": [[11.053, 5.694, 10.771], [4.666, 5.911, 2.39], [8.779, 7.315, 9.22], [5.223, 9.446, 3.395], [0.896, 2.202, 1.934], [8.389, 10.019, 7.87], [7.233, 3.13, 7.437], [1.749, 7.904, 1.558], [1.269, 1.997, 9.542], [3.55, 5.706, 5.683], [11.12, 4.607, 4.464], [7.019, 1.068, 4.262], [9.498, 8.707, 1.794], [3.201, 11.02, 1.332], [4.762, 1.436, 9.761], [8.039, 5.512, 3.201], [5.56, 6.287, 10.391], [6.44, 9.709, 11.121], [9.933, 10.492, 5.199], [3.168, 4.919, 9.221], [4.868, 10.746, 6.548], [10.314, 4.277, 7.442]]}}, "structure_relaxed_by_dft": {"cubic_cell_side_angstrom": 11.22, "positions_angstrom": {"Ga": [[9.4, 7.325, 6.009], [6.786, 6.091, 6.263]], "Ge": [[2.663, 2.962, 4.884], [5.141, 2.51, 1.691], [9.154, 3.021, 1.009], [0.984, 7.595, 4.793], [9.231, 1.437, 9.697], [1.738, 0.313, 6.533]], "O": [[3.097, 0.656, 10.625], [9.14, 4.351, 4.108], [3.164, 2.806, 9.241], [10.801, 3.218, 5.964], [6.552, 2.201, 2.772], [10.885, 1.225, 10.214], [10.898, 8.51, 5.552], [2.928, 10.275, 6.321], [1.499, 2.736, 0.283], [10.269, 4.081, 0.087], [8.758, 7.001, 2.287], [6.49, 10.162, 7.307], [3.413, 6.101, 3.787], [7.309, 2.128, 5.823], [6.046, 5.97, 0.964], [5.321, 0.725, 5.174], [5.067, 6.658, 6.014], [4.348, 4.015, 2.019], [9.422, 11.196, 6.912], [5.459, 7.707, 2.785], [7.198, 6.036, 9.592], [1.389, 0.364, 1.667], [4.024, 6.582, 9.139], [4.145, 3.854, 5.069], [10.105, 5.684, 8.95], [6.091, 4.527, 7.019], [8.099, 9.58, 0.81], [5.459, 2.222, 0.025], [0.294, 3.904, 2.802], [9.672, 7.156, 10.926], [8.302, 2.07, 11.049], [10.193, 1.889, 1.861], [8.462, 11.168, 9.287], [0.671, 6.349, 1.06], [5.746, 11.066, 9.998], [0.002, 8.792, 1.167], [8.576, 9.156, 5.899], [9.729, 8.55, 8.222], [3.003, 4.839, 7.361], [9.682, 9.534, 3.343], [7.602, 8.779, 9.497], [1.682, 4.442, 5.081], [8.86, 0.611, 4.337], [4.607, 4.566, 10.373], [3.439, 10.072, 2.949], [8.008, 7.013, 7.342], [5.293, 10.154, 1.243], [0.422, 11.158, 5.415], [2.551, 9.247, 0.517], [6.177, 5.24, 3.564], [8.032, 6.551, 4.889], [1.46, 5.524, 9.903], [10.607, 5.745, 6.33], [1.351, 0.557, 8.234], [4.358, 0.581, 7.946], [8.128, 4.208, 1.711], [5.41, 8.168, 10.702], [5.039, 9.25, 5.14], [9.081, 2.668, 8.411], [8.548, 4.502, 7.027], [0.546, 3.283, 8.674], [4.046, 1.223, 2.05], [2.085, 2.165, 3.456], [3.31, 6.72, 1.215], [11.213, 6.396, 3.939], [1.687, 8.304, 3.344], [2.472, 1.859, 6.199], [2.166, 7.05, 5.917], [6.727, 10.583, 3.438], [6.221, 2.353, 8.737]], "Ta": [[10.992, 5.684, 10.783], [4.635, 5.886, 2.379], [8.723, 7.202, 9.183], [5.169, 9.446, 3.275], [0.876, 2.244, 1.961], [8.326, 9.9, 7.813], [7.242, 3.131, 7.365], [1.763, 7.882, 1.529], [1.389, 1.862, 9.619], [3.546, 5.678, 5.668], [11.024, 4.587, 4.505], [7.012, 1.07, 4.193], [9.463, 8.658, 1.739], [3.104, 10.994, 1.226], [4.728, 1.482, 9.616], [7.958, 5.487, 3.169], [5.534, 6.251, 10.409], [6.422, 9.685, 11.008], [9.893, 10.433, 5.167], [3.113, 4.928, 9.191], [4.831, 10.681, 6.453], [10.348, 4.157, 7.512]]}}, "run_times": ["melt and quench on the learned potential PET-MAD-S 1.6 (with VASP's single points, to correct its pressure), 6 runs (100 atoms): 6,638 to 13,135 s each on 4 vCPUs (AMD EPYC).", "r²SCAN+rVV10 relaxation in VASP, 6 runs (100 atoms): 957 to 4,287 s each on 16 vCPUs (AMD EPYC, Intel Xeon).", "r²SCAN response to a field in VASP, 4 runs (100 atoms): 2,995 to 4,108 s each on 16 vCPUs (AMD EPYC).", "r²SCAN+rVV10 force constants in VASP, 4 runs (100 atoms): 1,320 to 1,857 s each on 16 vCPUs (AMD EPYC, Intel Xeon).", "r²SCAN+rVV10 elastic constants in VASP, 6 runs (100 atoms): 2,215 to 3,425 s each on 16 vCPUs (AMD EPYC).", "HSE06 levels in VASP, 4 runs (100 atoms): 255 to 386 s each on 16 vCPUs (AMD EPYC, Intel Xeon).", "r²SCAN optical spectrum in VASP, 4 runs (100 atoms): 781 to 1,255 s each on 16 vCPUs (AMD EPYC, Intel Xeon).", "r²SCAN response to a field in VASP (again, by damped steps, as the Born charges had missed their sum rule) (100 atoms): 5,802 s on 16 vCPUs (AMD EPYC)."]}